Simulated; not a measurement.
{"formula": "Be3P2", "space_group": "P4_2/nmc", "property": "relaxed structure and formation energy", "method": {"name": "r²SCAN", "program": "dft", "known_error": "On compounds other than oxides and halides in our tests, it missed measured formation enthalpies by 0.06 eV per atom and volumes by 1.6% on average. Its competing phases and elements may have used any of our builds. Put on one zero, their energies agreed within 0.13 meV per atom in nine of ten, but about one magnetic run in fifty ended in another state."}, "notes": ["A learned potential took the relaxation's first steps, and DFT finished it. No distortion of lower symmetry was looked for, except any that an order of spins or orbitals brings, so the crystal may be unstable against one.", "The hull is built from a list of measured and predicted phases of these elements, in the same method. Most of those were relaxed by a learned potential and then loosely by DFT, which in a few left the potential's cell as it was.", "A label such as Be1 counts that element's sites, in the structure's order.", "The formation energy is relative to hcp Be and black P (measured enthalpies usually start from red P or else from white P, which lies higher).", "The gap in r²SCAN is typically 20 to 30% too narrow, by our tests."], "structure": {"origin_choice": 2, "cell": {"a": 7.184, "c": 10.239}, "sites": [["Be", "8g", 0.25, 0.0096, 0.1302], ["Be", "8g", 0.25, 0.5013, 0.3806], ["Be", "8g", 0.25, 0.5103, 0.8704], ["P", "4c", 0.75, 0.25, 0.5022], ["P", "4d", 0.25, 0.25, 0.4948], ["P", "8f", -0.0001, 1.0001, 0.25]], "relaxed_in": "r²SCAN", "before_relaxation": {"source": "a guess, made by putting other elements into another crystal's structure, and relaxing or resizing it with learned potentials", "space_group": "P4_2/nmc", "origin_choice": 2, "cell": {"a": 7.195, "c": 10.212}, "sites": [["Be", "8g", 0.25, 0.009, 0.1292], ["Be", "8g", 0.25, 0.5008, 0.3791], ["Be", "8g", 0.25, 0.5102, 0.8707], ["P", "4c", 0.75, 0.25, 0.5028], ["P", "4d", 0.25, 0.25, 0.4947], ["P", "8f", 0, 1, 0.25]]}}, "values": {"formation_energy_eV_per_atom": -0.331, "energy_above_hull_meV_per_atom": 0, "cohesive_energy_eV_per_atom": 3.96, "band_gap_eV": 1.13, "gap_is_direct": true, "least_direct_gap_eV": 1.13, "density_g_per_cm3": 2.24, "volume_Å3_per_atom": 13.21, "magnetic_order": "none", "dimensions_of_bonding": 3, "is_polar": false, "nearest_neighbours_Å": {"Be–P": 2.15}, "neighbours": {"Be1": "4 P (2 at 2.18, 1 at 2.21 and 1 at 2.28 Å) [BeP₄ tetrahedron, angles 106 to 112°]", "Be2": "4 P (2 at 2.15 and 2 at 2.24 Å) [BeP₄ tetrahedron, angles 107 to 113°]", "Be3": "4 P (2 at 2.18, 1 at 2.19 and 1 at 2.26 Å) [BeP₄ tetrahedron]", "P1": "6 Be (2 at 2.15, 2 at 2.19 and 2 at 2.28 Å)", "P2": "6 Be (2 at 2.15, 2 at 2.21 and 2 at 2.26 Å)", "P3": "6 Be (4 at 2.18 and 2 at 2.24 Å)"}, "shortest_distances_of_other_pairs_Å": {"Be–Be": 2.57}, "lowest_mixture_of_other_formulas": [{"formula": "BeP2", "space_group": "C2/c", "share_of_atoms": 0.6, "formation_energy_eV_per_atom": -0.401, "structure_is_from": "the Materials Project"}, {"formula": "Be", "share_of_atoms": 0.4}], "energy_above_that_mixture_meV_per_atom": -91}, "measured": ["Measured on Be3P2 (α, Ia-3): density 2.25 g/cm³.", "Measured on Be3P2 (Mn2O3 type, Ia-3): density 2.234 g/cm³.", "Measured on Be3P2 (cubic, anti-Mn2O3 type, Ia-3): density 2.25 g/cm³ (298 K)."], "notes_on_the_results": {"notes": ["Through its 4 P, Be1 shares edges with 4 Be, and corners with 12 Be (Be–P–Be 102 to 177°). Through its 4 P, Be2 shares edges with 5 Be, and corners with 10 Be (Be–P–Be 110 to 177°). Through its 4 P, Be3 shares edges with 3 Be, and corners with 14 Be (Be–P–Be 104 to 177°).", "Learned potentials relaxed some other structures of this formula and put them higher, and DFT didn't calculate them, so one may still be lower. The nearest are in space groups Ia-3 and I4_1/acd, and are estimated to lie about 25 and 110 meV per atom higher.", "The relaxed crystal is itself among the listed phases, one built by analogy with a form of Zn₃P₂.", "No moments survive from a start with parallel spins.", "The band gap is direct, at Γ."]}, "run_times": {"relaxation_and_ground_state": ["The learned potential PET-MAD, first guess at the structure, which DFT may not use (40 atoms): 28 s on 4 vCPUs (AMD EPYC).", "r²SCAN single point, 2 runs (40 atoms): 13 s (72 k-points) and 17 s (36 k-points, spin-polarised) on 16 vCPUs (Intel Xeon).", "r²SCAN relaxation (40 atoms, 36 k-points, 4 steps): 10 s on 16 vCPUs (Intel Xeon).", "r²SCAN single point with band energies (40 atoms, 36 k-points, bands at 29 k-points): 18 s on 16 vCPUs (Intel Xeon).", "r²SCAN single point with band energies (40 atoms, 36 k-points, bands at 3 k-points): 20 s on 4 vCPUs (Intel Xeon).", "Together these used 19 vCPU-minutes."]}}